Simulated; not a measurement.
{"material": "amorphous SiO₂/largely crystalline HfO₂ with an oxide layer of 50% Ca and 50% Sr", "family": "dipole layers between amorphous silica and largely crystalline hafnia", "design": {"dopant": "Sr", "codopant": "Ca", "share": 50}, "added_cations_1e14_per_cm2": {"Ca": 3.63, "Sr": 3.63}, "method": "Learned potentials made this structure. NEP89 quenched the two films, and PET-MAD relaxed them, and then, with every mass set to 25 u, melted the middle of the stack at 5000 K, held it at 3200 K for 4.5 ps, cooled it to 1400 K in 9 ps and then to 100 K, and relaxed it. r²SCAN at 500 eV (PAW, Γ point, dipole correction) then relaxed it for up to 12 steps, towards 0.12 eV/Å. Atoms tagged 0 stayed where the potentials put them, and those tagged 2 moved as one body. The undoped stacks' and crystalline oxides' values were calculated beforehand in the DFT code, with the same PAW files. A threshold shift is the vacuum step of a blank, which is the same stack with a layer of HfO₂, less this stack's.", "check_against_measurements": "This method missed its check: for six elements, differences between mean shifts were 0.32 V off, where 0.25 was allowed and predicting no change gives 0.44. That supports a large change's direction, and not its size. The other quantities are unchecked. No measured shift was compared for Ca. Measured with Sr alone, in other stacks: the most negative of five caps of unknown dose (Kirsch et al., Applied Physics Letters, 2008), whose shifts were 0.25 to 0.6 V in size (Sivasubramani et al., VLSI Symposium 2007).", "limits": "There is no silicon channel, gate metal or fixed charge, and the layer was put at the interface by hand. The potentials have no explicit long-range electrostatics. PET-MAD's energies favour large dipoles more than r²SCAN's do, so it probably exaggerates differences between layers. The slab's free faces can set its gap. The melt's height is fixed by an assumed volume for each oxide, which the added thickness mostly repeats.", "note": "This is one small glass. Its step scatters from glass to glass by 0.6 to 1.2 V, depending on the layer, so only the mean of many is a prediction. A state's shares are as the DFT code divides it among the atoms, and another division would give other shares.", "zero_of_the_shifts": "The blank only adds HfO₂ to HfO₂, which should shift nothing, yet its vacuum step lies 0.26 ± 0.05 V from that of the stack with no layer, for an unknown cause. So the zero of these shifts is unsure by about that much, and those from the blank were mostly more negative than the measured ones.", "threshold_shift_of_all_cells_V": {"mean": -1.178, "standard_error": 0.075, "cells": 127, "mean_from_the_stack_with_no_layer": -0.917}, "r2SCAN": {"vacuum_step_hafnia_less_silica_eV": 0.684, "slab_gap_eV": 3.387, "highest_filled_state_shares": {"Si": 0.0, "O": 0.96, "Hf": 0.04, "Sr": 0.0, "Ca": 0.0}, "lowest_empty_state_shares": {"Si": 0.17, "O": 0.71, "Hf": 0.0, "Sr": 0.11, "Ca": 0.01}, "threshold_shift_V": -2.378, "largest_force_left_eV_per_angstrom": 0.118, "dopants": {"Ca": {"effective_coordination_number": 5.06, "oxygen_bond_angstrom": 2.323, "share_of_its_oxygens_on_Si": 0.74, "share_of_its_oxygens_on_Hf": 0.53}, "Sr": {"effective_coordination_number": 4.86, "oxygen_bond_angstrom": 2.534, "share_of_its_oxygens_on_Si": 0.94, "share_of_its_oxygens_on_Hf": 0.22}}, "Si_O_Si_bridges": 38, "oxygens_on_one_Si": 20, "O_O_bonds": 0}, "structure_from_the_learned_potentials": {"cell_angstrom": [10.5, 10.5, 29.0], "elements": "Si O O O O O Si O O O O O Si Si O Si O O O Si O O O Si O Si Si Si O O Si Si O Si Si Si O O O Si Si O Si O O Si O O O O O Si O Si O O O O Si O Si O Si O O O O O O O O O O O O O O O Hf Hf O O O O O Hf Hf Hf Hf O O O O O O O Hf O Hf Hf O Hf O Hf Hf O O O O O Hf O O O O O O Hf O O O Hf O O Hf Hf O Hf O O Hf O Hf Hf O Hf O O O O O O Hf Hf O O Sr Ca O Sr Ca Sr O Ca Sr Ca O O O O", "tags": "1101111100111111100001001000011101100010000010000010101010100010111001111112221212212121112122112122222122211121121221121211111222122122111222111111111111111111", "positions_angstrom": [[0.057, 2.509, 11.676], [3.695, 4.766, 11.719], [5.498, 1.942, 7.842], [0.307, 0.476, 15.079], [7.198, 0.586, 14.549], [3.436, 7.076, 10.498], [2.296, 6.507, 9.475], [1.564, 3.142, 11.808], [8.62, 5.064, 6.743], [3.021, 6.167, 8.049], [4.82, 9.499, 13.228], [7.882, 7.532, 11.563], [4.432, 6.228, 11.475], [6.529, 1.892, 13.922], [5.84, 5.899, 10.691], [9.626, 7.324, 16.306], [8.04, 5.992, 9.357], [2.45, 4.68, 5.84], [6.457, 4.384, 8.071], [3.416, 8.642, 6.304], [3.221, 0.674, 7.482], [10.409, 1.238, 12.588], [1.993, 8.897, 7.1], [6.089, 3.212, 7.02], [8.442, 3.477, 17.539], [8.752, 9.887, 7.365], [2.376, 6.126, 6.534], [6.188, 8.374, 7.854], [5.011, 3.895, 6.017], [4.034, 1.717, 9.967], [1.998, 4.723, 11.697], [4.59, 8.106, 13.946], [9.232, 0.253, 6.065], [7.102, 6.966, 10.325], [9.695, 4.428, 17.716], [0.744, 7.982, 7.626], [3.233, 3.182, 7.835], [9.786, 8.64, 7.537], [1.104, 7.579, 9.169], [7.53, 5.58, 7.858], [8.826, 3.444, 6.644], [0.48, 1.343, 7.683], [0.002, 1.269, 6.123], [3.533, 9.895, 5.273], [1.646, 5.198, 10.162], [3.462, 3.5, 6.236], [7.404, 2.807, 6.172], [4.726, 8.61, 7.237], [8.807, 0.345, 8.684], [3.287, 2.171, 5.329], [0.219, 7.406, 15.12], [3.953, 1.818, 8.384], [10.177, 3.25, 14.699], [2.821, 0.724, 5.876], [1.29, 5.653, 12.761], [9.991, 2.781, 5.716], [6.234, 1.664, 12.315], [9.069, 2.975, 8.186], [0.242, 10.448, 13.497], [6.768, 6.92, 7.436], [9.789, 1.638, 8.743], [0.836, 6.633, 6.696], [9.022, 3.824, 13.722], [7.237, 9.408, 7.191], [3.206, 7.627, 14.709], [10.353, 1.99, 10.171], [1.765, 9.976, 13.258], [3.229, 7.18, 5.622], [1.272, 0.677, 5.362], [9.376, 3.527, 12.12], [10.225, 8.032, 17.643], [6.373, 8.246, 9.491], [10.203, 5.001, 19.147], [7.967, 6.598, 19.103], [2.366, 3.408, 15.143], [10.026, 5.308, 23.678], [1.969, 5.314, 23.717], [7.537, 3.566, 21.909], [5.403, 10.417, 19.743], [0.821, 0.059, 23.298], [7.524, 3.226, 14.078], [10.064, 3.558, 21.72], [1.97, 8.808, 23.717], [9.125, 8.944, 20.09], [4.771, 5.32, 23.659], [2.498, 0.59, 18.334], [3.402, 8.813, 22.182], [1.865, 4.991, 18.706], [4.125, 3.091, 16.179], [6.146, 1.876, 19.955], [4.772, 1.82, 23.66], [3.756, 9.081, 20.041], [10.063, 7.06, 21.721], [4.812, 7.065, 21.7], [3.249, 3.66, 17.999], [0.697, 1.33, 17.969], [8.654, 5.316, 22.205], [8.573, 0.314, 17.777], [8.654, 1.816, 22.204], [0.822, 7.061, 23.299], [7.539, 7.068, 21.909], [6.062, 0.068, 23.292], [4.771, 8.817, 23.656], [4.174, 6.836, 16.4], [0.823, 3.56, 23.299], [2.283, 0.06, 21.899], [4.811, 3.563, 21.704], [8.152, 7.718, 15.903], [6.021, 4.944, 19.704], [1.319, 6.799, 19.569], [6.064, 3.567, 23.292], [3.313, 5.051, 20.075], [6.506, 8.877, 20.035], [7.211, 5.318, 23.722], [3.545, 1.52, 19.793], [2.286, 3.563, 21.902], [10.026, 8.816, 23.676], [0.978, 2.175, 15.987], [2.974, 9.28, 17.27], [1.973, 1.809, 23.717], [2.374, 6.366, 17.268], [6.064, 7.068, 23.289], [4.782, 7.255, 18.263], [5.585, 7.866, 15.251], [6.122, 6.929, 19.779], [9.799, 7.21, 19.458], [8.881, 5.397, 13.921], [3.403, 1.813, 22.185], [7.214, 1.819, 23.727], [7.536, 0.069, 21.91], [4.788, 3.477, 19.471], [7.211, 8.819, 23.723], [3.402, 5.315, 22.184], [9.863, 0.163, 19.285], [2.283, 7.063, 21.897], [8.654, 8.819, 22.203], [2.867, 1.364, 16.497], [9.506, 5.688, 16.677], [5.708, 3.0, 17.58], [4.81, 0.066, 21.703], [10.031, 1.81, 23.673], [10.062, 0.056, 21.718], [2.593, 8.106, 18.817], [7.367, 1.873, 18.348], [5.933, 0.314, 17.87], [0.657, 3.878, 17.202], [3.586, 0.937, 12.551], [1.071, 5.27, 15.014], [9.602, 9.369, 13.183], [5.874, 3.241, 10.587], [7.113, 9.65, 16.302], [7.198, 5.364, 15.746], [4.857, 6.925, 12.83], [9.834, 7.15, 12.889], [7.294, 9.783, 12.476], [1.696, 9.099, 15.437], [4.732, 5.072, 15.863], [8.788, 1.691, 19.964], [1.297, 9.677, 19.253], [5.094, 2.29, 14.58]]}, "structure_after_r2SCAN": {"cell_angstrom": [10.5, 10.5, 29.0], "elements": "Si O O O O O Si O O O O O Si Si O Si O O O Si O O O Si O Si Si Si O O Si Si O Si Si Si O O O Si Si O Si O O Si O O O O O Si O Si O O O O Si O Si O Si O O O O O O O O O O O O O O O Hf Hf O O O O O Hf Hf Hf Hf O O O O O O O Hf O Hf Hf O Hf O Hf Hf O O O O O Hf O O O O O O Hf O O O Hf O O Hf Hf O Hf O O Hf O Hf Hf O Hf O O O O O O Hf Hf O O Sr Ca O Sr Ca Sr O Ca Sr Ca O O O O", "tags": "1101111100111111100001001000011101100010000010000010101010100010111001111112221212212121112122112122222122211121121221121211111222122122111222111111111111111111", "positions_angstrom": [[-0.009, 2.526, 11.672], [3.669, 4.735, 11.686], [5.498, 1.942, 7.842], [0.213, 0.463, 15.011], [7.157, 0.62, 14.55], [3.411, 7.066, 10.503], [2.283, 6.489, 9.477], [1.51, 3.128, 11.816], [8.62, 5.064, 6.743], [3.021, 6.167, 8.049], [4.837, 9.439, 13.234], [7.851, 7.514, 11.556], [4.409, 6.198, 11.461], [6.483, 1.899, 13.878], [5.812, 5.887, 10.654], [9.588, 7.343, 16.209], [8.033, 5.996, 9.352], [2.45, 4.68, 5.84], [6.457, 4.384, 8.071], [3.416, 8.642, 6.304], [3.221, 0.674, 7.482], [10.217, 1.253, 12.551], [1.993, 8.897, 7.1], [6.089, 3.212, 7.02], [8.281, 3.474, 17.412], [8.752, 9.887, 7.365], [2.376, 6.126, 6.534], [6.188, 8.374, 7.854], [5.011, 3.895, 6.017], [4.037, 1.729, 9.96], [1.969, 4.698, 11.685], [4.578, 8.046, 13.941], [9.232, 0.253, 6.065], [7.076, 6.956, 10.319], [9.528, 4.428, 17.608], [0.744, 7.982, 7.626], [3.233, 3.182, 7.835], [9.786, 8.64, 7.537], [1.101, 7.57, 9.163], [7.53, 5.58, 7.858], [8.826, 3.444, 6.644], [0.48, 1.343, 7.683], [0.002, 1.269, 6.123], [3.533, 9.895, 5.273], [1.636, 5.169, 10.136], [3.462, 3.5, 6.236], [7.404, 2.807, 6.172], [4.726, 8.61, 7.237], [8.807, 0.345, 8.684], [3.287, 2.171, 5.329], [0.22, 7.397, 15.057], [3.953, 1.818, 8.384], [10.096, 3.252, 14.597], [2.821, 0.724, 5.876], [1.278, 5.652, 12.731], [9.991, 2.781, 5.716], [6.223, 1.606, 12.272], [9.069, 2.975, 8.186], [0.176, 10.473, 13.43], [6.768, 6.92, 7.436], [9.789, 1.638, 8.743], [0.836, 6.633, 6.696], [8.942, 3.851, 13.647], [7.237, 9.408, 7.191], [3.155, 7.634, 14.644], [10.362, 1.993, 10.155], [1.714, 10.071, 13.165], [3.229, 7.18, 5.622], [1.272, 0.677, 5.362], [9.309, 3.573, 12.031], [10.136, 8.026, 17.572], [6.356, 8.241, 9.483], [10.021, 4.965, 19.055], [7.806, 6.614, 18.917], [2.273, 3.375, 15.074], [9.878, 5.263, 23.59], [1.821, 5.269, 23.629], [7.39, 3.521, 21.821], [5.291, 10.374, 19.684], [0.673, 0.014, 23.21], [7.433, 3.266, 13.975], [9.916, 3.513, 21.632], [1.823, 8.763, 23.629], [9.005, 8.914, 19.989], [4.623, 5.275, 23.571], [2.402, 0.551, 18.253], [3.254, 8.768, 22.094], [1.704, 4.93, 18.643], [4.037, 3.055, 16.13], [6.027, 1.839, 19.883], [4.625, 1.774, 23.572], [3.622, 9.045, 19.946], [9.915, 7.015, 21.633], [4.664, 7.02, 21.612], [3.091, 3.596, 17.91], [0.616, 1.326, 17.897], [8.506, 5.271, 22.117], [8.475, 0.305, 17.692], [8.506, 1.771, 22.117], [0.674, 7.016, 23.211], [7.392, 7.023, 21.821], [5.914, 0.023, 23.204], [4.623, 8.772, 23.568], [4.027, 6.774, 16.371], [0.675, 3.515, 23.212], [2.135, 0.015, 21.811], [4.663, 3.518, 21.616], [8.158, 7.799, 15.703], [5.914, 4.895, 19.671], [1.165, 6.745, 19.467], [5.916, 3.522, 23.204], [3.17, 5.008, 19.977], [6.376, 8.829, 19.975], [7.063, 5.273, 23.634], [3.416, 1.495, 19.711], [2.138, 3.518, 21.814], [9.879, 8.771, 23.589], [0.886, 2.159, 15.93], [2.878, 9.222, 17.201], [1.825, 1.764, 23.629], [2.228, 6.288, 17.173], [5.916, 7.023, 23.201], [4.638, 7.183, 18.212], [5.542, 7.742, 15.241], [5.993, 6.879, 19.714], [9.644, 7.169, 19.372], [8.803, 5.424, 13.827], [3.255, 1.768, 22.097], [7.066, 1.774, 23.639], [7.388, 0.024, 21.822], [4.654, 3.444, 19.406], [7.063, 8.774, 23.635], [3.254, 5.27, 22.097], [9.749, 0.13, 19.208], [2.135, 7.018, 21.81], [8.506, 8.774, 22.115], [2.767, 1.299, 16.387], [9.386, 5.708, 16.576], [5.564, 2.948, 17.522], [4.662, 0.021, 21.616], [9.883, 1.765, 23.585], [9.914, 0.011, 21.63], [2.443, 8.066, 18.75], [7.251, 1.854, 18.283], [5.823, 0.279, 17.805], [0.492, 3.863, 17.101], [3.61, 0.916, 12.596], [1.013, 5.244, 15.01], [9.596, 9.343, 13.102], [5.866, 3.238, 10.632], [7.04, 9.644, 16.286], [7.081, 5.546, 15.594], [4.855, 6.862, 12.82], [9.836, 7.148, 12.856], [7.292, 9.752, 12.53], [1.662, 9.134, 15.343], [4.62, 5.031, 15.809], [8.669, 1.66, 19.869], [1.185, 9.655, 19.159], [5.016, 2.269, 14.484]]}, "run_times": ["melt and quench of 2 cells with the learned potential PET-MAD, 64 runs (160 atoms): 1,929 to 5,325 s each on 4 vCPUs (AMD EPYC, Intel Xeon).", "r²SCAN relaxation, 127 runs (160 atoms): 106 to 887 s each on 16 vCPUs (AMD EPYC, Intel Xeon).", "HSE06 single point, 4 runs (160 atoms): 398 to 723 s each on 16 vCPUs (AMD EPYC, Intel Xeon)."]}